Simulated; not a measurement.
{"formula": "Ti6Ir5Cu", "space_group": "Immm", "property": "relaxed structure and formation energy", "method": {"name": "r²SCAN", "program": "dft", "known_error": "On alloys and other crystals with few anions or none in our tests, it missed measured formation enthalpies by 0.05 eV per atom and volumes by 1.5% on average. Its competing phases and elements may have used any of our builds. Put on one zero, their energies agreed within 0.13 meV per atom in nine of ten, but about one magnetic run in fifty ended in another state."}, "notes": ["The values with spin–orbit coupling rest on a further run, with no atom moved. All the others leave it out.", "The hull is built from a list of measured and predicted phases of these elements, in the same method. Most of those were relaxed by a learned potential and then loosely by DFT, which in a few left the potential's cell as it was.", "In our tests the cohesive energies of 22 transition metals missed by 0.4 eV per atom on average, and a compound carries its elements' errors in proportion.", "The states at the Fermi level are averaged over about 0.1 eV.", "A label such as Ti1 counts that element's sites, in the structure's order.", "The formation energy is relative to ω-Ti (lower in r²SCAN than its usual form), fcc Ir and fcc Cu.", "Our list of phases has no other structure of this formula, so none was compared."], "values": {"formation_energy_eV_per_atom": -0.806, "energy_above_hull_meV_per_atom": 28, "cohesive_energy_eV_per_atom": 6.44, "band_gap_eV": 0.0, "states_at_fermi_level_per_eV_per_atom": 0.89, "unenhanced_sommerfeld_coefficient_mJ_per_K2_per_mol_of_atoms": 2.1, "density_g_per_cm3": 12.31, "volume_Å3_per_atom": 14.75, "magnetic_order": "none", "formation_energy_with_spin_orbit_eV_per_atom": -0.802, "band_gap_with_spin_orbit_eV": 0.0, "states_at_fermi_level_with_spin_orbit_per_eV_per_atom": 0.9, "dimensions_of_bonding": 3, "is_polar": false, "nearest_neighbours_Å": {"Ti–Ir": 2.65, "Ti–Cu": 2.67}, "neighbours": {"Ti1": "6 Ir (2 at 2.65, 2 at 2.70 and 2 at 2.71 Å), 2 Cu at 2.67 Å and 6 Ti (4 at 2.95, 1 at 3.34 and 1 at 3.43 Å)", "Ti2": "1 Cu at 2.67 Å, 7 Ir (3 at 2.68, 3 at 2.69 and 1 at 2.72 Å) and 6 Ti (4 at 2.95 to 2.97 and 2 at 3.36 to 3.40 Å)", "Ir1": "8 Ti (4 at 2.69 and 4 at 2.70 Å) and 4 Ir at 2.96 Å", "Ir2": "8 Ti (2 at 2.68, 4 at 2.69 and 2 at 2.71 Å) and 4 Ir at 2.96 Å", "Ir3": "8 Ti (2 at 2.65, 4 at 2.68 and 2 at 2.72 Å), 2 Cu at 2.93 Å and 2 Ir at 2.96 Å", "Cu": "8 Ti at 2.67 Å and 4 Ir at 2.93 Å [cuboctahedron]"}, "lowest_mixture_of_other_formulas": [{"formula": "TiIr", "space_group": "Cmmm", "share_of_atoms": 0.708, "formation_energy_eV_per_atom": -0.957, "structure_is_from": "OQMD"}, {"formula": "Ti2Ir", "space_group": "I4/mmm", "share_of_atoms": 0.188, "formation_energy_eV_per_atom": -0.781, "structure_is_by_analogy": true}, {"formula": "TiCu4", "space_group": "Pnma", "share_of_atoms": 0.104, "formation_energy_eV_per_atom": -0.091, "structure_is_from": "the Materials Project"}], "energy_above_that_mixture_meV_per_atom": 28}, "structure": {"cell": {"a": 4.177, "b": 6.764, "c": 12.531}, "sites": [["Ti", "4g", 0, 0.2534, 0], ["Ti", "8l", 0, 0.2487, 0.3341], ["Ir", "2b", 0, 0.5, 0.5], ["Ir", "4i", 0, 0, 0.1678], ["Ir", "4j", 0.5, 0, 0.3357], ["Cu", "2c", 0.5, 0.5, 0]], "relaxed_in": "r²SCAN", "before_relaxation": {"source": "a guess, made by putting other elements into a known structure and scaling its cell", "space_group": "Immm", "cell": {"a": 4.364, "b": 6.273, "c": 13.103}, "sites": [["Ti", "4g", 0, 0.2456, 0], ["Ti", "8l", 0, 0.2517, 0.3317], ["Ir", "2b", 0, 0.5, 0.5], ["Ir", "4i", 0, 0, 0.1675], ["Ir", "4j", 0.5, 0, 0.3329], ["Cu", "2c", 0.5, 0.5, 0]]}}, "notes_on_the_results": {"notes": ["DFT reaches this structure both by itself and after a learned potential has taken the relaxation's first steps. No distortion of lower symmetry was looked for, except any that an order of spins or orbitals brings, so the crystal may be unstable against one.", "No lower state came from starting with parallel or opposed spins."]}, "run_times": {"relaxation_and_ground_state": ["The learned potential PET-MAD, first guess at the structure, which DFT may not use (12 atoms): 10 s on 4 vCPUs (AMD EPYC).", "r²SCAN single point, 10 runs (12 atoms): from 10 s (48 k-points, spin-polarised) to 65 s (192 k-points, spin-polarised, light settings) on 4 vCPUs, summing to 4.7 min.", "r²SCAN single point, 2 runs (24 atoms, 96 k-points, spin-polarised, light settings): 16 to 23 s each on 16 vCPUs.", "r²SCAN relaxation, 2 runs (12 atoms, 6 steps): 18 s (243 k-points) and 23 s (480 k-points) on 16 vCPUs (Intel Xeon).", "r²SCAN relaxation, 2 runs (12 atoms): 14 s (72 k-points, 7 steps) and 14 s (96 k-points, 6 steps) on 4 vCPUs (AMD EPYC).", "r²SCAN single point with band energies (12 atoms, 240 k-points, bands at 192 k-points): 22 s on 16 vCPUs (Intel Xeon).", "r²SCAN single point with density of states (12 atoms, 135 k-points, 1,080-point k-mesh for the density of states): 7 s on 16 vCPUs (AMD EPYC).", "r²SCAN+SOC single point with density of states (12 atoms, 135 k-points, 1,080-point k-mesh for the density of states): 37 s on 16 vCPUs (Intel Xeon).", "Together these used 60 vCPU-minutes."]}}